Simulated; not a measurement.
{"formula": "MgCr2B6", "space_group": "Immm", "property": "orbital make-up of the electronic states", "method": {"name": "r²SCAN, with Löwdin's projections of the states", "program": "our DFT code", "known_error": "In our tests on 61 crystals, our DFT code and VASP agreed within 0.05 eV on a centre and 1 point on a share nine times in ten, but another choice of orbitals often changes a share by 10 to 60% of itself, and typically moves a centre by 0.1 eV, or by 0.3 for an early metal's d and 0.7 for a metal's p."}, "notes": ["Our DFT code projects the states on free atoms' orbitals, made orthogonal by Löwdin's method, and our own script averages over energy, so counts and shares are approximate.", "A shell's centre is the mean energy of the middle 80% of its filled states, over all its element's atoms, and its marks are the means around their 10% and 90% points. Its count includes its share of the bonds, so a formally empty shell has one too.", "Energies are from the Fermi level, and states are counted down to −17 eV. A shell may have gaps between its marks, so its centre is a mean and needn't be a level. Weight in a distant band can pull a mark far out, and the centre too.", "Densities of states are of both spins, and are converged to about 5%, except beside narrow peaks and in dips. Those at the Fermi level are averaged over about 0.1 eV, so beside a steep edge they take in its tail.", "The rest of the states lies in shells that aren't named, such as most elements' outer s, or in no orbital, as between the atoms. Most metals' empty p shells aren't projected on, so their neighbours' counts and shares take in part of that weight.", "The remaining notes are on the crystal's structure and ground state.", "r²SCAN puts the magnetic metals Cr, Fe and Co too low in energy beside many of their compounds, so one that has been made can seem unstable, most of all where that element is among its competing phases."], "caution": "The crystal's structure or ground state is in some doubt; see the notes after the results.", "values": {"filled_shells": {"Cr 3d": {"electrons_per_atom": 5.1, "centre_eV": -2.89, "lower_mark_eV": -7.3, "upper_mark_eV": -0.5}, "B 2p": {"electrons_per_atom": 2.6, "centre_eV": -5.06, "lower_mark_eV": -10.0, "upper_mark_eV": -1.8}}, "states_at_the_fermi_level_per_eV_per_atom": 0.37, "mean_states_per_eV_per_atom_in_ranges_from_the_fermi_level": {"−1.5 to 0 eV": 0.31, "−0.3 to 0 eV": 0.36, "0 to 0.3 eV": 0.32, "0 to 1.5 eV": 0.36}, "shares_at_the_fermi_level_percent": {"Cr 3d": 68, "B 2p": 27, "the rest": 5}, "states_at_the_fermi_level_per_eV_per_atom_of_its_element": {"Cr 3d": 1.12, "B 2p": 0.15}}, "structure": {"cell": {"a": 2.976, "b": 6.695, "c": 8.073}, "sites": [["Mg", "2a", 0, 0, 0], ["Cr", "4j", 0.5, 0, 0.3364], ["B", "4h", 0, 0.1344, 0.5], ["B", "8l", 0, 0.2377, 0.3052]], "relaxed_in": "r²SCAN", "starting_structure": "a calculated one, made by putting other elements into a structure from the Materials Project or the Crystallography Open Database and relaxing it with the learned potential PET-OMat"}, "ground_state": {"method": "r²SCAN", "program": "our DFT code", "energy_above_hull_meV_per_atom": 71, "magnetic_order": "antiferromagnetic"}, "notes_on_the_results": {"notes": ["Within 1.5 eV of the Fermi level the density of states, per eV and atom and averaged over about 0.1 eV, is highest (0.52) at +1.45 eV. Within 1.5 eV of the Fermi level it is lowest (0.26) at −0.70 eV.", "The remaining notes are on the crystal's structure and ground state.", "DFT often gives a metal weak moments that the real one lacks, so this one's may not be real."]}, "run_times": {"this_property": ["Our DFT code, r²SCAN single point with density of states (18 atoms, 7×7×7 k-mesh, 2,028-point k-mesh for the density of states, spin-polarised): 84 s on 16 vCPUs (AMD EPYC)."]}}